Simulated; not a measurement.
{"formula": "Ni2Rh3O8", "space_group": "C2/m", "property": "magnetic moments under pressure", "method": {"name": "r²SCAN+U (U = 2.4 eV on Ni), from cells of slightly less and more volume with the shape and atoms relaxed, at 0 K", "program": "dft", "known_error": "In our tests of r²SCAN on three strongly magnetic metals, the net moment's fall with pressure was within 12% of the measured one in two of them, but three times too small in YFe₂, and in 29 crystals whose d ln m/d ln V was 1 or more, another meta-GGA found no magnetic order in half, and typically differed by a factor of two in the rest."}, "notes": ["The remaining notes are on the crystal's structure and ground state.", "r²SCAN+U can choose the wrong magnetic order, or give one to a crystal that really has none."], "caution": "The crystal's structure or ground state is in some doubt; see the notes after the results.", "structure": {"cell": {"a": 9.359, "b": 5.921, "c": 5.149, "beta": 98.04}, "sites": [["Ni", "4i", 0.2885, 0, 0.9406], ["Rh", "2a", 0, 0, 0], ["Rh", "4h", 0, 0.2555, 0.5], ["O", "4i", 0.1051, 0, 0.3626], ["O", "4i", 0.3945, 0, 0.6389], ["O", "8j", 0.1258, 0.2322, 0.8489]], "relaxed_in": "r²SCAN+U (U = 2.4 eV on Ni)", "starting_structure": "a calculated one from the Alexandria database"}, "values": {"log_moment_slope_with_log_volume": 0.54, "hydrostatic_bulk_modulus_GPa": 134}, "ground_state": {"method": "r²SCAN+U", "program": "dft", "energy_above_hull_meV_per_atom": 124, "magnetic_order": "antiferromagnetic", "kind_of_order_is_decided_in_this_method": false}, "notes_on_the_results": {"notes": ["With 2% less and more volume (steps of 0.02 in ln V), and the shape and atoms relaxed, in the same magnetic order, the pressure changes by +2.78 and −2.59 GPa, which is a bulk modulus of 134 GPa. Each 1% of volume changes a by 0.63%, b by 0.17% and c by 0.24%, and the angles too.", "The integral of the spin density's size, which is 0.46 μB per atom, changes by −1.17% when squeezed and by +0.99% when stretched, so d ln m/d ln V is 0.54.", "The remaining notes are on the crystal's structure and ground state.", "The magnetic order is undecided, since the lowest states are too close to rank with confidence.", "The crystal comes out as a metal with its U, which suits insulators: a U favours moments, and an order of charges or orbitals that would open a gap can be missed.", "The ground state leaves out spin–orbit coupling, which is strong on Rh, and can change or remove the moments, and with them the order and any gap."]}, "run_times": {"this_property": ["r²SCAN+U relaxation in a fixed cell, 7 runs (26 atoms, 360 k-points, spin-polarised): from 83 s to 4.8 min (both of those: 5 steps) on 16 vCPUs, summing to 23 min."]}}